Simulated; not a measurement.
{"formula": "CuMgZnF6", "space_group": "P4_2nm", "property": "a calculation that gave no result", "of": {"calculation": "magnetocrystalline anisotropy", "settings": {"functional": "r2SCAN", "self-consistent": false}}, "method": {"name": "magnetocrystalline anisotropy, for the crystal as relaxed in r²SCAN+U (U = 3 eV on Cu)", "program": "dft"}, "notes": ["The remaining notes are on the crystal's structure and ground state.", "In our tests on five chlorides and bromides, the gap in r²SCAN with a U was up to 1.5 eV too narrow. We have tested no fluoride, whose gap may be several eV too narrow.", "r²SCAN+U can choose the wrong magnetic order, or give one to a crystal that really has none."], "structure": {"cell": {"a": 4.606, "c": 9.474}, "sites": [["Cu", "2a", 0, 0, 0], ["Mg", "2a", 0, 0, 0.3332], ["Zn", "2a", 0, 0, 0.6688], ["F", "4c", 0.1976, 0.1976, 0.1723], ["F", "4c", 0.2036, 0.2036, 0.4973], ["F", "4c", 0.2021, 0.2021, 0.8323]], "relaxed_in": "r²SCAN+U (U = 3 eV on Cu)", "starting_structure": "a calculated one from the Alexandria database"}, "ground_state": {"method": "r²SCAN+U", "program": "dft", "energy_above_hull_meV_per_atom": 15, "magnetic_order": "antiferromagnetic"}, "notes_on_the_results": {"notes": ["The anisotropy is not settled, since second variation couldn't be solved, and self-consistent runs alone aren't made for an order of so low a symmetry. The finest k-mesh has 45 points, with a smearing of 0.05 eV."]}, "run_times": {"this_calculation": ["r²SCAN single point with force-theorem magnetic anisotropy, stopped by an error (36 atoms, 45 k-points, spin-polarised): 1.7 min on 16 vCPUs (AMD EPYC).", "r²SCAN single point (36 atoms, 45 k-points, spin-polarised): 44 s on 16 vCPUs (AMD EPYC).", "pymatgen, Ewald sums of magnetic dipoles: 1 s on 4 vCPUs (Intel Xeon).", "Together these used 39 vCPU-minutes."]}}